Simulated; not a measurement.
{"formula": "YbZn2Sb2", "space_group": "P-3m1", "property": "relaxed structure and formation energy", "method": {"name": "r²SCAN+rVV10", "program": "dft", "known_error": "On compounds with a large volume per atom in our tests, it missed measured formation enthalpies by 0.06 eV per atom and volumes by 1.7% on average."}, "notes": ["A learned potential took the relaxation's first steps, and DFT finished it. No distortion of lower symmetry was looked for, except any that an order of spins or orbitals brings, so the crystal may be unstable against one.", "The hull is built from a list of measured and predicted phases of these elements, in the same method. Most of those were relaxed by a learned potential and then loosely by DFT, which in a few left the potential's cell as it was.", "The states at the Fermi level are averaged over about 0.1 eV.", "The formation energy is relative to fcc Yb, hcp Zn and rhombohedral Sb.", "Our list of phases has no other structure of this formula, so none was compared.", "r²SCAN binds trivalent Yb too weakly, by about 0.6 eV for each Yb atom beyond its usual error, and divalent YbCl₂ by 0.4, in our tests against measurement."], "caution": "Some of these results are doubtful; see the notes after them.", "structure": {"cell": {"a": 4.439, "c": 7.192}, "sites": [["Yb", "1a", 0, 0, 0], ["Zn", "2d", "1/3", "2/3", 0.363], ["Sb", "2d", "1/3", "2/3", 0.7459]], "relaxed_in": "r²SCAN+rVV10", "before_relaxation": {"source": "a calculated one from the Materials Project", "space_group": "P-3m1", "cell": {"a": 4.495, "c": 7.395}, "sites": [["Yb", "1a", 0, 0, 0], ["Zn", "2d", "1/3", "2/3", 0.3648], ["Sb", "2d", "1/3", "2/3", 0.7456]]}}, "values": {"formation_energy_eV_per_atom": -0.533, "energy_above_hull_meV_per_atom": 0, "cohesive_energy_eV_per_atom": 2.77, "band_gap_eV": 0.0, "states_at_fermi_level_per_eV_per_atom": 0.23, "unenhanced_sommerfeld_coefficient_mJ_per_K2_per_mol_of_atoms": 0.55, "density_g_per_cm3": 7.4, "volume_Å3_per_atom": 24.55, "magnetic_order": "none", "formation_energy_with_spin_orbit_eV_per_atom": -0.524, "band_gap_with_spin_orbit_eV": 0.0, "states_at_fermi_level_with_spin_orbit_per_eV_per_atom": null, "dimensions_of_bonding": 3, "is_polar": false, "nearest_neighbours_Å": {"Zn–Sb": 2.68, "Yb–Sb": 3.15}, "neighbours": {"Yb": "6 Sb at 3.15 Å and 6 Zn at 3.66 Å", "Zn": "4 Sb (3 at 2.68 and 1 at 2.75 Å), 3 Zn at 3.23 Å and 3 Yb at 3.66 Å", "Sb": "4 Zn (3 at 2.68 and 1 at 2.75 Å) and 3 Yb at 3.15 Å"}, "lowest_mixture_of_other_formulas": [{"formula": "Yb3Zn2Sb4", "space_group": "C2/m", "share_of_atoms": 0.566, "formation_energy_eV_per_atom": -0.82, "structure_is_by_analogy": true}, {"formula": "ZnSb", "space_group": "Pbca", "share_of_atoms": 0.297, "formation_energy_eV_per_atom": -0.055, "structure_is_from": "the Materials Project"}, {"formula": "YbZn11", "space_group": "I4_1/amd", "share_of_atoms": 0.137, "formation_energy_eV_per_atom": -0.22, "structure_is_from": "the Materials Project"}], "energy_above_that_mixture_meV_per_atom": -23}, "measured": ["The measured Debye temperature is 204 K, from the low-temperature heat capacity, on a single crystal (May et al., arXiv:1202.4004, 2012)."], "notes_on_the_results": {"notes": ["The values with spin–orbit coupling rest on a further run, with no atom moved. All the others leave it out. The states vary steeply with energy near the Fermi level, so their average can be far from the density at that level itself.", "The relaxed crystal is itself among the listed phases, one from the Materials Project, and the Materials Project or the COD lists a sample in its space group.", "No lower state came from starting with parallel spins.", "It has no gap, as the valence and conduction bands overlap, by at least 0.40 eV. r²SCAN puts ytterbium's filled 4f states too high, which often closes a gap. In that functional the crystal's electrons nearly fill whole bands, so the real one may well be a semiconductor.", "With spin–orbit coupling it has no gap, as the valence and conduction bands overlap by at least 0.32 eV. Without it there is none, as they overlap by at least 0.40 eV. The two overlaps come from different k-points, so a change in them needn't all be the coupling's."]}, "run_times": {"relaxation_and_ground_state": ["r²SCAN+rVV10 single point, 5 runs (5 atoms): from 8 s (320 k-points, light settings) to 36 s (320 k-points, spin-polarised, light settings) on 4 vCPUs (AMD EPYC), summing to 1.7 min.", "r²SCAN+rVV10 relaxation (5 atoms, 375 k-points, 6 steps): 16 s on 16 vCPUs (AMD EPYC).", "r²SCAN+rVV10 single point with band energies, 2 runs (5 atoms, 450 k-points): 10 s (bands at 237 k-points) and 19 s (bands at 738 k-points) on 16 vCPUs (AMD EPYC).", "r²SCAN+rVV10 single point with band energies (5 atoms, 450 k-points, bands at 27 k-points): 14 s on 4 vCPUs (AMD EPYC).", "r²SCAN+rVV10 single point with density of states (5 atoms, 196 k-points, 1,568-point k-mesh for the density of states): 16 s on 4 vCPUs (AMD EPYC).", "r²SCAN+rVV10+SOC single point with density of states (5 atoms, 196 k-points, 1,568-point k-mesh for the density of states): 47 s on 16 vCPUs (AMD EPYC).", "r²SCAN+rVV10+SOC single point with band energies (5 atoms, 196 k-points, bands at 10 k-points): 20 s on 16 vCPUs (AMD EPYC).", "Together these used 39 vCPU-minutes."]}}